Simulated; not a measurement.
{"formula": "Sr5Ge7", "space_group": "P-62m", "property": "orbital make-up of the electronic states", "method": {"name": "r²SCAN, with Löwdin's projections of the states", "program": "our DFT code", "known_error": "In our tests on 61 crystals, our DFT code and VASP agreed within 0.05 eV on a centre and 1 point on a share nine times in ten, but another choice of orbitals often changes a share by 10 to 60% of itself, and typically moves a centre by 0.1 eV, or by 0.3 for an early metal's d and 0.7 for a metal's p."}, "notes": ["Our DFT code projects the states on free atoms' orbitals, made orthogonal by Löwdin's method, and our own script averages over energy, so counts and shares are approximate.", "A shell's centre is the mean energy of the middle 80% of its filled states, over all its element's atoms, and its marks are the means around their 10% and 90% points. Its count includes its share of the bonds, so a formally empty shell has one too.", "Energies are from the Fermi level, and states are counted down to −17 eV. A shell may have gaps between its marks, so its centre is a mean and needn't be a level. Weight in a distant band can pull a mark far out, and the centre too.", "Densities of states are of both spins, and are converged to about 5%, except beside narrow peaks and in dips. Those at the Fermi level are averaged over about 0.1 eV, so beside a steep edge they take in its tail.", "The rest of the states lies in shells that aren't named, such as most elements' outer s, or in no orbital, as between the atoms. Most metals' empty p shells aren't projected on, so their neighbours' counts and shares take in part of that weight.", "The empty d shell of Sr is projected on for the shares, and not for the counts.", "The d shell of Sr is wide enough to take in part of the neighbours' states, so its weight at the Fermi level can be too high."], "structure": {"cell": {"a": 9.447, "c": 4.257}, "sites": [["Sr", "2c", "1/3", "2/3", 0], ["Sr", "3g", 0.2496, 0, 0.5], ["Ge", "1a", 0, 0, 0], ["Ge", "3f", 0.7259, 0, 0], ["Ge", "3g", 0.5756, 0, 0.5]], "relaxed_in": "r²SCAN", "starting_structure": "a calculated one, made by putting other elements into a structure from the Materials Project or the Crystallography Open Database and relaxing it with the learned potential PET-OMat"}, "values": {"filled_shells": {"Ge 4s": {"electrons_per_atom": 1.5, "centre_eV": -8.47, "lower_mark_eV": -10.8, "upper_mark_eV": -3.9}, "Ge 4p": {"electrons_per_atom": 3.3, "centre_eV": -2.53, "lower_mark_eV": -6.8, "upper_mark_eV": -0.5}}, "states_at_the_fermi_level_per_eV_per_atom": 0.33, "mean_states_per_eV_per_atom_in_ranges_from_the_fermi_level": {"−1.5 to 0 eV": 0.42, "−0.3 to 0 eV": 0.46, "0 to 0.3 eV": 0.35, "0 to 1.5 eV": 0.36}, "shares_at_the_fermi_level_percent": {"Ge 4p": 48, "Sr 4d": 36, "Ge 4s": 9, "the rest": 7}, "states_at_the_fermi_level_per_eV_per_atom_of_its_element": {"Sr 4d": 0.29, "Ge 4s": 0.049, "Ge 4p": 0.27}}, "ground_state": {"method": "r²SCAN", "program": "our DFT code", "energy_above_hull_meV_per_atom": 46, "magnetic_order": "none"}, "notes_on_the_results": {"notes": ["Within 1.5 eV of the Fermi level the density of states, per eV and atom and averaged over about 0.1 eV, is highest (0.62) at −0.45 eV. It stays above half of that from −1.03 to +0.62 eV. Within 1.5 eV of the Fermi level it is lowest (0.24) at −1.25 eV."]}, "run_times": {"this_property": ["Our DFT code, r²SCAN single point with density of states, 2 runs (12 atoms, 200 k-points, 1,024-point k-mesh for the density of states): 34 to 44 s each on 16 vCPUs (AMD EPYC).", "Of these, the runs added for the analysis of the shells (methods run: r²SCAN) used 12 vCPU-minutes.", "Of these, the runs added for the analysis of the Fermi level (methods run: r²SCAN) used 9.1 vCPU-minutes.", "A calculation may also rest on runs that weren't added for it."]}}